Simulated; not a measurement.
{"formula": "Cu(OH)F", "space_group": "P2_1/c", "property": "relaxed structure and formation energy", "method": {"name": "r²SCAN+rVV10", "program": "dft", "known_error": "On layered crystals in our tests, it missed measured formation enthalpies by 0.08 eV per atom and volumes by 1.9% on average. Its competing phases and elements may have used any of our builds. Put on one zero, their energies agreed within 0.13 meV per atom in nine of ten, but about one magnetic run in fifty ended in another state."}, "notes": ["The hull is built from a list of measured and predicted phases of these elements, in the same method. Most of those were relaxed by a learned potential and then loosely by DFT, which in a few left the potential's cell as it was.", "In our tests the cohesive energies of 22 transition metals missed by 0.4 eV per atom on average, and a compound carries its elements' errors in proportion.", "The formation energy leaves out zero-point energy, which matters with so much hydrogen.", "The formation energy is relative to fcc Cu, O₂ molecules, H₂ molecules and F₂ molecules.", "Without a U, the gap in r²SCAN+rVV10 of a compound with moments on an open d shell can be several times too narrow.", "r²SCAN+rVV10 can choose the wrong magnetic order, or give one to a crystal that really has none."], "values": {"formation_energy_eV_per_atom": -1.331, "energy_above_hull_meV_per_atom": 5, "cohesive_energy_eV_per_atom": 3.88, "band_gap_eV": 1.49, "gap_is_direct": false, "least_direct_gap_eV": 1.51, "density_g_per_cm3": 4.29, "volume_Å3_per_atom": 9.63, "magnetic_order": "antiferromagnetic", "kind_of_order_is_decided_in_this_method": true, "net_moment_μB_per_formula_unit": 0.0, "dimensions_of_bonding": 2, "is_polar": false, "nearest_neighbours_Å": {"O–H": 0.99, "H–F": 1.57, "Cu–F": 1.93}, "neighbours": {"Cu": "3 F (1 at 1.93, 1 at 2.33 and 1 at 2.36 Å) and 3 O (1 at 1.95 and 2 at 1.96 Å) [CuF₃O₃ octahedron, uneven bonds, angles 75 to 106°]", "O": "1 H at 0.99 Å and 3 Cu (1 at 1.95 and 2 at 1.96 Å)", "H": "1 O at 0.99 Å, facing 1 F at 1.57 Å (O–H···F 174°)", "F": "1 H at 1.57 Å (bonded to another atom) and 3 Cu (1 at 1.93, 1 at 2.33 and 1 at 2.36 Å)"}, "shortest_distances_of_other_pairs_Å": {"Cu–Cu": 2.95}, "lowest_mixture_of_other_formulas": [{"formula": "Cu3(OH)2F4", "space_group": "P2_1/c", "share_of_atoms": 0.458, "formation_energy_eV_per_atom": -1.479, "structure_is_from": "the Materials Project"}, {"formula": "CuF2·2H2O", "space_group": "C2/m", "share_of_atoms": 0.375, "formation_energy_eV_per_atom": -1.355, "structure_is_from": "the Materials Project"}, {"formula": "CuO", "space_group": "C2/c", "share_of_atoms": 0.167, "formation_energy_eV_per_atom": -0.803, "structure_is_from": "the Materials Project"}], "energy_above_that_mixture_meV_per_atom": -11}, "measured": ["Measured at an unlisted temperature: a = 5.074 Å, b = 6.376 Å, c = 5.301 Å and β = 112.90° (Zeitschrift für Kristallographie 218, 351, 2003; COD 8103809). The relaxed volume is 2.4% smaller. In the measured cell, the relaxed fractional coordinates put every atom but H within 0.06 Å of its measured place, and every H within 0.30 Å. A measured place of H is often rough, above all where it was found with X-rays, which hardly see H and put it too near the atom that it is bonded to.", "Measured: volume 9.87 Å³/atom (diffraction)."], "structure": {"cell": {"a": 5.039, "b": 6.309, "c": 5.291, "beta": 113.61}, "sites": [["Cu", "4e", 0.01, 0.1208, 0.2428], ["O", "4e", 0.174, 0.6383, 0.6613], ["H", "4e", 0.3891, 0.6368, 0.7494], ["F", "4e", 0.2722, 0.1127, 0.6275]], "relaxed_in": "r²SCAN+rVV10", "before_relaxation": {"source": "a measured one from the Crystallography Open Database", "space_group": "P2_1/c", "cell": {"a": 5.074, "b": 6.376, "c": 5.301, "beta": 112.9}, "sites": [["Cu", "4e", 0.0089, 0.1225, 0.2428], ["O", "4e", 0.1783, 0.6355, 0.6611], ["H", "4e", 0.337, 0.631, 0.698], ["F", "4e", 0.2619, 0.1164, 0.6279]]}}, "notes_on_the_results": {"notes": ["DFT reaches this structure both by itself and after a learned potential has taken the relaxation's first steps. No distortion of lower symmetry was looked for, except any that an order of spins or orbitals brings, so the crystal may be unstable against one.", "Through its 3 O and 3 F, Cu shares edges with 6 Cu.", "The strongest bonds, judged by their lengths, form layers, and the shortest contact between those is H–F at 1.57 Å. Between atoms other than H it is O–F at 2.56 Å.", "The crystal lies 5 meV per atom above another structure of this formula, one from our own calculations in space group P2_12_12_1. That structure has a formation energy of −1.336 eV per atom and 8.5 Å³ per atom, and is listed with 16 atoms in its primitive cell. On its own mesh of k-points, that structure's gap is 1.0 eV in r²SCAN+rVV10 (a full calculation may find another magnetic order, and a gap that differs by about 1 eV).", "The relaxed crystal is itself among the listed phases, one from the Materials Project, and the Materials Project or the COD lists a sample in its space group.", "The band gap is indirect, from the zone-boundary point k = (0.5, 0, −0.5) to the zone-boundary point k = (0, 0, 0.5). The least direct gap lies at the zone-boundary point k = (0.5, 0, −0.5). Here k is in the reciprocal axes of the conventional cell."]}, "run_times": {"relaxation_and_ground_state": ["r²SCAN+rVV10 single point, 9 runs (16 atoms): from 9 s (60 k-points, light settings) to 17 s (60 k-points, spin-polarised, light settings) on 4 vCPUs (AMD EPYC), summing to 1.9 min.", "r²SCAN+rVV10 single point, 10 runs (spin-polarised, light settings): from 6 s to 8 s (both of those: 16 atoms, 60 k-points) on 16 vCPUs (AMD EPYC), summing to 70 s.", "r²SCAN+rVV10 relaxation, 7 runs (16 atoms, spin-polarised): from 12 s (60 k-points, 7 steps) to 32 s (252 k-points, 2 steps) on 16 vCPUs (AMD EPYC), summing to 2.3 min.", "r²SCAN+rVV10 single point with band energies, 3 runs (16 atoms, 240 k-points, spin-polarised): from 19 s (bands at 20 k-points) to 28 s (bands at 148 k-points) on 16 vCPUs (AMD EPYC), summing to 67 s.", "Together these used 81 vCPU-minutes."]}}